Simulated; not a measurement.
{"formula": "NiSeS", "space_group": "P2_13", "property": "band gap and magnetic moments under pressure", "method": {"name": "r²SCAN, from cells of slightly less and more volume with the shape and atoms relaxed, at 0 K", "program": "dft", "known_error": "In our tests of r²SCAN on nine mostly stiff crystals without moments, the gap's dE/d ln V was on average 1.0 eV from the measured one and its dE/dP 7 meV per GPa, though a soft crystal's error per GPa can be many times that, and those tests say nothing of a magnet's slopes."}, "notes": ["The remaining notes are on the crystal's structure and ground state.", "r²SCAN's large moments can open a gap in a chalcogenide or pnictide of Fe, Co or Ni that is really a metal, as FeSe is, though a real gap may also be over twice as wide.", "r²SCAN can choose the wrong magnetic order, or give one to a crystal that really has none."], "caution": "The crystal's structure or ground state is in some doubt; see the notes after the results.", "values": {"gap_slope_with_pressure_meV_per_GPa": -25.7, "gap_slope_with_log_volume_eV": 2.16, "least_direct_gap_slope_with_log_volume_eV": 1.69, "log_moment_slope_with_log_volume": 0.62, "hydrostatic_bulk_modulus_GPa": 84.2}, "structure": {"cell": {"a": 5.865}, "sites": [["Ni", "4a", 0.0099, 0.0099, 0.0099], ["Se", "4a", 0.388, 0.388, 0.388], ["S", "4a", 0.6079, 0.6079, 0.6079]], "relaxed_in": "r²SCAN", "starting_structure": "a calculated one from the Open Quantum Materials Database"}, "ground_state": {"method": "r²SCAN", "program": "dft", "energy_above_hull_meV_per_atom": 18, "band_gap_eV": 0.5, "magnetic_order": "antiferromagnetic"}, "notes_on_the_results": {"notes": ["With 2% less and more volume (steps of 0.02 in ln V), and the shape and atoms relaxed, in the same magnetic order, the pressure changes by +1.76 and −1.61 GPa, which is a bulk modulus of 84.2 GPa.", "The r²SCAN gap changes by −44 meV when squeezed and by +42 meV when stretched, so dE/d ln V is 2.16 eV and dE/dP is −25.7 meV per GPa.", "The least direct gap changes by −35 meV when squeezed and by +33 meV when stretched, so its dE/d ln V is 1.69 eV and its dE/dP is −20.1 meV per GPa.", "The integral of the spin density's size, which is 0.54 μB per atom, changes by −1.30% when squeezed and by +1.18% when stretched, so d ln m/d ln V is 0.62.", "The remaining notes are on the crystal's structure and ground state.", "In its magnetic order, a distortion strains the crystal by up to 0.3% and shifts atoms by up to 0.02 Å, which is averaged out in the structure that is given."]}, "run_times": {"this_property": ["r²SCAN relaxation in a fixed cell, 7 runs (24 atoms, 100 k-points, spin-polarised): from 52 s (1 step) to 91 s (5 steps) on 16 vCPUs (AMD EPYC), summing to 8.7 min.", "r²SCAN single point with band energies, 3 runs (24 atoms, 100 k-points, bands at 36 k-points, spin-polarised): 44 to 57 s each on 16 vCPUs (AMD EPYC), summing to 2.6 min.", "Together these used 3.0 vCPU-hours."]}}